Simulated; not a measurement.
{"formula": "CsNaSnO3", "space_group": "Cmcm", "property": "core-level binding energy in X-ray photoemission", "of": {"line": "Sn 3d5/2"}, "method": {"name": "HSE06 without the valence electrons' spin–orbit coupling, with a core electron taken out of one atom in a supercell of 36 atoms, and the valence electrons relaxed (ΔSCF)", "program": "dft", "known_error": "In our tests without moments, this calculation in HSE06 put 15 measured lines of elements past Ti too low by 0.4 to 2.8 eV, so only differences between one element's crystals should be set against measurements."}, "notes": ["The hole leaves the supercell charged. The DFT code adds 0.75 eV for its periodic images, with the electrons' permittivity of 3.0 to 3.5 that it gives in r²SCAN.", "Counted from the valence band's top, an energy tells as much of that top as of the atom's charge, and a spectrum that is counted from the Fermi level would lie higher.", "The energies are the calculation's own, with no measured line to set their scale. In the supercell, the DFT code's search for a lower state of the electrons was off. Satellites, vibrations and surfaces are left out.", "The remaining notes are on the crystal's structure and ground state.", "The gap in r²SCAN is typically 20 to 30% too narrow, by our tests."], "structure": {"cell": {"a": 6.118, "b": 11.572, "c": 5.837}, "sites": [["Cs", "4c", 0, 0.2311, 0.25], ["Na", "4c", 0, 0.9217, 0.25], ["Sn", "4c", 0, 0.5541, 0.25], ["O", "4c", 0, 0.7212, 0.25], ["O", "8e", 0.2811, 0, 0]], "relaxed_in": "r²SCAN", "starting_structure": "a calculated one from the Open Quantum Materials Database"}, "values": {"binding_energy_from_the_valence_band_top_eV": 481.37, "counted_from": "the valence band's top"}, "ground_state": {"method": "r²SCAN", "program": "dft", "energy_above_hull_meV_per_atom": 48, "magnetic_order": "none"}, "notes_on_the_results": {"notes": ["The same calculation in plain r²SCAN gives 484.59 eV. Part of that difference is the core's own, and alike in all of the element's crystals.", "The remaining notes are on the crystal's structure and ground state.", "The crystal's relaxation began in space group C2/c with 12 atoms in the primitive cell, and ended within 0.03 Å of the higher symmetry of space group Cmcm."]}, "run_times": {"this_property": ["HSE06 single point (12 atoms, 3×3×3 k-mesh): 12 s on 16 vCPUs (Intel Xeon).", "r²SCAN DFPT permittivity and Born charges with their ground state (12 atoms, 90 k-points, further k-points of its own for the field's response): 31 s on 16 vCPUs (Intel Xeon).", "pydefect, image-charge correction: 2 s on 4 vCPUs (AMD EPYC).", "HSE06 ΔSCF core-level binding energy from a ground state and a spin-polarised core-hole run (36 atoms, 9 k-points): 9.5 min on 16 vCPUs (Intel Xeon).", "r²SCAN single point (12 atoms, 3×3×3 k-mesh): 6 s on 4 vCPUs (Intel Xeon).", "r²SCAN ΔSCF core-level binding energy from a ground state and a spin-polarised core-hole run (36 atoms, 9 k-points): 40 s on 16 vCPUs (Intel Xeon).", "Together these used 2.9 vCPU-hours."]}}